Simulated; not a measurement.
{"formula": "CsNa2Cl3·2H2O", "space_group": "C2/c", "property": "lattice thermal conductivity", "of": {"temperature_K": 300}, "method": {"name": "the phonons' Boltzmann equation with three-phonon, four-phonon and isotope scattering, and wave-like tunnelling between branches, on forces from r²SCAN", "program": "The DFT code, phono3py 4.13 and FourPhonon 1.3, with our own scripts for the force constants", "known_error": "In our tests near 300 K, some in PBEsol, crystals that were too anharmonic for this method or had imaginary modes came out at 0.3 to 4 times the measured value."}, "notes": ["Wavevectors q are in the reciprocal axes of the conventional cell.", "The remaining notes are on the crystal's structure and ground state.", "The gap in r²SCAN is typically 20 to 30% too narrow, by our tests."], "caution": "Some of these results are doubtful; see the notes after them.", "structure": {"cell": {"a": 17.054, "b": 5.806, "c": 10.627, "beta": 127.33}, "sites": [["Cs", "4c", 0.25, 0.25, 0], ["Na", "4a", 0, 0, 0], ["Na", "4e", 0, 0.335, 0.25], ["O", "8f", 0.1071, 0.2962, 0.1811], ["H", "8f", 0.1133, 0.4348, 0.1353], ["H", "8f", 0.1755, 0.251, 0.261], ["Cl", "4e", 0, 0.8199, 0.25], ["Cl", "8f", 0.1584, 0.2677, 0.5736]], "relaxed_in": "r²SCAN", "starting_structure": "a measured one from the Crystallography Open Database"}, "values": {"conductivity_W_per_m_K": null}, "ground_state": {"method": "r²SCAN", "program": "dft", "energy_above_hull_meV_per_atom": 0, "magnetic_order": "none"}, "notes_on_the_results": {"notes": ["The conductivity isn't settled, since the calculation gives its phonons a mean width of 16.8% of their frequencies, counting none as over 100%, which is too wide for the method, whose limit is 8%. That width may be the method's error, since the crystal has stiff bonds, with phonons up to 3579 cm⁻¹, and where such bonds swing, as in a molecular ion, this method can overstate four-phonon scattering. Without four-phonon scattering, whose calculated rates are unsure once they are so high, the mean width would be 4.6%. The fitted force constants give no imaginary phonon.", "The solution itself came to 1.14 W/(m K), as a mean over directions. That and the figures below may be far off, and count as no values. In our tests, crystals that were too anharmonic mostly came out at 0.4 to 0.9 times their measured conductivities, but CuI at 4 times. The force constants were fitted to the forces in 70 randomly displaced supercells, with Born charges found by perturbation theory with r²SCAN.", "By direction, the solution came to 1.17 W/(m K) along a, 1.12 along b and 0.80 along c, and its principal values are 0.79, 1.12 and 1.52. The lowest lies 7° from c.", "The heat capacity is 1.72 MJ/(m³ K). In displacements as large as classical thermal motion's, the cubic forces are 24% of the harmonic ones. The strongest bonds set that figure, which says little of a loosely held atom. Over all the modes, most of which carry little heat, the phonons' widths are on average 16.8% of their frequencies, and would be 4.6% without four-phonon scattering. Four-phonon collisions make 27% of the scattering of those that carry the heat.", "Half of the heat is carried by phonons below 32 cm⁻¹, and nine tenths below 126, in a spectrum that reaches 3579 and whose widest gap runs from 1667 to 3450. Half is carried by free paths of over 7.6 nm, in modes that hold 0.55% of the heat capacity. Half is carried by phonons that are faster than 1.7 km/s, and half by those that live longer than 4.1 ps. These medians follow whichever modes still carry the heat, so more scattering can raise them.", "By frequency, in steps of 20 cm⁻¹ from zero, the shares of the heat are 24, 38, 11, 6, 5, 4, 3, 2 and 2%, with 4% above 180. By branch, counted from the lowest at each wavevector, the first 6 carry 21, 23, 20, 2, 3 and 3%, and the other 66 together 28%.", "These are the 8 modes with the largest shares of the heat on this mesh of 270 wavevectors, each with its number of equivalent wavevectors, its frequency, speed and lifetime, and their joint share: branch 3 at q = (1/3, 0, 0), ×2, 36 cm⁻¹, 4.0 km/s, 7.1 ps, 4.2%; branch 3 at q = (1/3, 0, −1/5), ×2, 24 cm⁻¹, 3.2 km/s, 11 ps, 4.0%; branch 1 at q = (0, 1/9, 0), ×2, 12 cm⁻¹, 1.9 km/s, 36 ps, 3.9%; branch 2 at q = (1/3, 1/9, −1/5), ×4, 19 cm⁻¹, 2.1 km/s, 13 ps, 3.6%; branch 1 at q = (0, 0, 1/5), ×2, 15 cm⁻¹, 1.9 km/s, 27 ps, 3.5%; branch 3 at q = (0, 0, 1/5), ×2, 27 cm⁻¹, 3.4 km/s, 6.6 ps, 2.8%; branch 3 at q = (0, 1/9, 0), ×2, 23 cm⁻¹, 3.3 km/s, 6.9 ps, 2.4%; branch 3 at q = (0, 1/9, 1/5), ×4, 33 cm⁻¹, 2.5 km/s, 5.2 ps, 2.1%. The modes nearest Γ also stand for the longer waves that the mesh misses, so their shares, and those of the lowest frequencies, depend on the mesh. The four-phonon rates are sampled at random, so the lifetime and share of a mode that is scattered mostly that way can be far off.", "It would be 16% higher without four-phonon scattering, the same with one isotope of each element, and the same by relaxation times, which treat every collision as resisting the flow. Tunnelling between modes gives 67% of it, or 0.77 W/(m K), which is left out of the shares of the heat above. Our own correction for the longest sound waves, which phono3py's mesh samples poorly, gives 6% of the conductivity. In grains of 100 nm, whose walls scatter every phonon, it is 1.09 W/(m K), or 96% as much. That includes 0.77 W/(m K) of tunnelling, which was calculated again with the walls' scattering added to the modes' widths. Of the heat in those grains, tunnelling aside, half is carried below 36 cm⁻¹ and nine tenths below 137, and the lowest three branches carry 59%. With tunnelling, the conductivity within such a grain is 1.11 W/(m K) along a, 1.07 along b and 0.76 along c. Tunnelling isn't calculated again for the mean values without four-phonon scattering and with one isotope of each element, but is held at 0.77 W/(m K).", "By the fitted force constants, the lowest optical mode at Γ is 41 cm⁻¹, with 84% of its kinetic energy on Cs; and the lowest mode of the waves that double the cell, at the zone-boundary point q = (1, 0, 0), is 32 cm⁻¹, moving the atoms mostly along c, with 97% of its kinetic energy on Cs. Under 40 cm⁻¹ the fit can be off by tens of cm⁻¹, and can hide a weak instability. A mode can be low because its atoms are heavy, so these shares needn't show which atom is held most loosely.", "At 300 K its phonons are strongly damped. Heat then also shifts their frequencies, which is left out, and can change the value by a third or more. The widths and the four-phonon share may be too high, and the conductivity too low, since the crystal has stiff bonds, with phonons up to 3579 cm⁻¹, and where such bonds swing, as in a molecular ion, this method can overstate four-phonon scattering. Hydrogen's zero-point motion is large, and its effect on the force constants is left out. In our test, r²SCAN gave LiH 1.5 times its measured conductivity, and NaH 3 times a pressed pellet's.", "A separate calculation of its harmonic spectrum, by frozen waves, found no imaginary mode at its own wavevectors."]}, "run_times": {"this_property": ["Drawing of randomly displaced supercells: 2 s on 4 vCPUs (AMD EPYC).", "r²SCAN single point, 6 runs (72 atoms, 2 k-points): 11 to 14 s each on 4 vCPUs (AMD EPYC), summing to 73 s.", "r²SCAN single point, 68 runs: from 4 s (96 atoms, 2 k-points) to 16 s (120 atoms, 4 k-points) on 16 vCPUs (AMD EPYC), summing to 12 min.", "r²SCAN DFPT permittivity and Born charges with their ground state (24 atoms, 24 k-points, further k-points of its own for the field's response): 22 s on 16 vCPUs (AMD EPYC).", "phono3py and FourPhonon, phonon Boltzmann transport with three-phonon scattering and randomly sampled four-phonon processes, after a fit of force constants to given forces (24 atoms, 270 three-phonon q-points): 6.5 min on 16 vCPUs (AMD EPYC).", "Together these used 5.0 vCPU-hours."]}}